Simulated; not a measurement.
{"formula": "V2P", "space_group": "Pnma", "property": "plasma frequency and Fermi velocity", "method": {"name": "r²SCAN", "program": "The DFT code and BoltzTraP2 26.3.1", "known_error": "In our tests on 28 metals, its plasma frequencies missed the measured ones by 13% in the median and were mostly too high, most of all in the magnets Fe and FeSn, at 1.7 and 2.6 times the measured."}, "notes": ["BoltzTraP2 interpolated the bands from 594 irreducible k-points. The sums over the Fermi surface are at 300 K, without spin–orbit coupling. The plasma frequency is Drude's, unscreened. All electrons are taken to have one mean free path λ, which isn't calculated. Correlations that make electrons heavier are left out."], "caution": "The crystal's structure or ground state is in some doubt; see the notes after the results.", "structure": {"cell": {"a": 6.127, "b": 3.264, "c": 7.527}, "sites": [["V", "4c", 0.0424, 0.25, 0.168], ["V", "4c", 0.1393, 0.25, 0.5584], ["P", "4c", 0.251, 0.25, 0.8581]], "relaxed_in": "r²SCAN", "starting_structure": "a calculated one from the Materials Project"}, "values": {"plasma_frequency_eV": 3.59, "rms_fermi_velocity_1e5_m_per_s": 3.11, "resistivity_times_mean_free_path_1e-16_ohm_m2": 12.8, "lowest_plasma_frequency_eV": 3.3, "highest_plasma_frequency_eV": 3.98, "resistivity_times_mean_free_path_along_best_axis_1e-16_ohm_m2": 10.6, "resistivity_times_mean_free_path_along_worst_axis_1e-16_ohm_m2": 15.1}, "ground_state": {"method": "r²SCAN", "program": "dft", "energy_above_hull_meV_per_atom": 0, "magnetic_order": "none"}, "notes_on_the_results": {"notes": ["The plasma frequency is 3.98 eV along a, 3.45 along b and 3.30 along c, with a root mean square of 3.59.", "The resistivity times λ is 10.6 × 10⁻¹⁶ Ω m² along a, 13.6 along b and 15.1 along c, with a harmonic mean of 12.8.", "The remaining notes are on the crystal's structure and ground state.", "Learned potentials relaxed some other structures of this formula and put them higher, and DFT didn't calculate them, so one may still be lower."]}, "run_times": {"this_property": ["r²SCAN single point with band energies, 5 runs (12 atoms, 288 k-points): from 9 s (bands at 96 k-points) to 19 s (bands at 594 k-points) on 16 vCPUs (AMD EPYC), summing to 61 s.", "BoltzTraP2, band interpolation and Boltzmann transport, 3 runs (12 atoms): from 3 s (8 bands, 96 irreducible k-points) to 5 s (10 bands, 594 irreducible k-points) on 4 vCPUs (Intel Xeon), summing to 11 s.", "Together these used 17 vCPU-minutes."]}}